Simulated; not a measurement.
{"material": "amorphous Si₇₀Al₃₀ oxynitride with 35% N", "nominal_atomic_percent": {"Al": 11.65, "N": 21.4, "O": 39.75, "Si": 27.19}, "how_its_cells_were_made": "The learned potential PET-MAD-S 1.6 cooled 6 melts of about 103 atoms (starting temperature 3600 to 4200 K) at 80 to 93 K/ps, with its pressure corrected to DFT's, to 45% of their starting temperature, and then to 300 K in a few ps. VASP, in r²SCAN+rVV10 without spin, then relaxed each glass's atoms and volume at 0 K. Springs kept the hot anions from pairing. So fast a quench leaves more disorder than a real glass has, and the composition may really crystallise or unmix.", "cell": "Number 5 of 6. One cell's values scatter about the glass's.", "atoms_in_the_cell": {"Al": 12, "N": 22, "O": 41, "Si": 28}, "structure": {"method": "A learned potential's quench, last relaxed in r²SCAN+rVV10 by our DFT code.", "cubic_cell_side_angstrom": 10.751, "positions_angstrom": {"Al": [[0.73, 7.61, 8.91], [1.24, 6.41, 5.71], [6.64, 1.8, 3.8], [0.99, 4.64, 7.5], [2.8, 0.85, 7.27], [10.2, 10.74, 7.82], [0.07, 8.4, 3.48], [9.9, 0.93, 4.84], [1.96, 10.24, 1.68], [10.67, 3.92, 4.4], [6.92, 4.57, 7.9], [4.8, 8.53, 0.58]], "N": [[8.47, 0.77, 3.64], [10.14, 3.89, 8.01], [10.72, 10.0, 5.05], [9.62, 1.28, 6.63], [7.46, 5.48, 6.35], [9.08, 6.5, 1.1], [2.9, 8.77, 0.91], [10.69, 7.39, 5.01], [5.52, 7.53, 1.98], [1.15, 6.71, 10.55], [8.41, 10.52, 1.22], [4.65, 10.17, 10.56], [2.14, 0.5, 10.72], [10.13, 0.27, 9.7], [3.78, 2.24, 6.69], [3.03, 3.15, 4.06], [5.21, 4.07, 8.38], [10.34, 4.47, 2.67], [9.83, 8.4, 10.49], [7.83, 5.12, 9.65], [1.57, 2.91, 1.52], [2.74, 6.35, 4.55]], "O": [[6.82, 3.34, 4.56], [4.9, 7.64, 9.77], [9.8, 6.37, 9.09], [10.39, 8.97, 7.51], [0.46, 2.2, 4.05], [8.34, 8.25, 6.13], [2.38, 0.75, 2.84], [4.32, 4.68, 5.86], [6.42, 7.32, 4.65], [1.11, 6.47, 7.5], [0.24, 10.0, 1.52], [4.4, 8.73, 4.12], [2.44, 8.71, 5.88], [8.25, 5.54, 3.79], [9.21, 3.61, 5.4], [6.07, 7.35, 7.32], [9.14, 8.69, 3.14], [3.63, 10.57, 8.39], [6.67, 9.6, 3.24], [2.56, 0.5, 5.45], [7.43, 7.86, 9.58], [9.66, 2.16, 1.38], [5.6, 5.21, 0.66], [5.08, 1.24, 4.38], [5.61, 1.43, 8.82], [0.79, 7.39, 2.12], [7.84, 4.29, 1.58], [2.57, 4.21, 7.93], [3.26, 6.12, 1.47], [6.86, 1.91, 2.07], [1.19, 0.68, 7.97], [0.9, 4.64, 5.67], [1.93, 9.06, 3.6], [4.79, 5.12, 3.25], [6.15, 9.66, 8.33], [1.3, 2.54, 9.72], [3.89, 2.72, 10.48], [7.69, 3.04, 7.54], [1.89, 8.96, 9.17], [10.27, 4.21, 10.7], [6.53, 2.98, 10.5]], "Si": [[9.94, 8.52, 5.97], [2.2, 7.22, 0.98], [3.66, 4.84, 4.39], [2.98, 9.8, 10.04], [8.63, 7.02, 10.17], [5.17, 10.69, 9.07], [7.13, 7.12, 6.09], [9.8, 10.01, 0.33], [3.97, 3.85, 7.25], [0.88, 0.97, 9.59], [6.06, 8.08, 8.75], [5.25, 2.83, 9.53], [8.2, 9.92, 2.85], [2.42, 2.28, 0.14], [10.59, 7.22, 0.76], [3.81, 1.9, 5.05], [5.82, 8.25, 3.48], [9.17, 2.85, 7.03], [1.66, 9.93, 5.06], [8.36, 1.36, 1.89], [7.79, 4.52, 5.0], [10.67, 3.46, 1.33], [9.53, 4.72, 9.35], [6.95, 4.43, 0.25], [1.89, 2.27, 3.09], [3.06, 7.98, 4.51], [8.88, 5.29, 2.31], [4.84, 5.97, 1.86]]}}, "density": {"method": "The volume that VASP's r²SCAN+rVV10 gave after the learned potential's quench.", "known_error": "It was 4% from the measured density (root mean square) in 45 oxide glasses and dense films.", "g_per_cm3": 2.77}, "thermal_conductivity": {"method": "Calculated by the harmonic theory of Allen and Feldman, in r²SCAN+rVV10 without spin, by our plane-wave PAW DFT code. That relaxed the cell's atoms again at its volume, to 0.003 eV/Å, and found its force constants by perturbation theory, at 500 eV and Γ. They were interpolated to 4×4×4 wavevectors, with the long-ranged forces of the Born charges. A mode's diffusivity sums its couplings to the others by the heat flux, and we gave that sum's delta function a Gaussian's standard deviation of 1.6 meV, which is four spacings of the lower half of the modes. The modes have Bose–Einstein statistics, and the structure is frozen at every temperature. Anharmonicity, the long free paths of sound waves, any electrons' heat and a film's interfaces are left out.", "known_error": "It usually reads low, and it failed its check on films. For about 55 bulk oxide glasses at room temperature, it gave a median 0.8 of the measured value, and 0.65 to 1.1 for eight in ten. About a quarter of those were measured as diffusivities, which we multiplied by our own heat capacities. For 19 oxide and nitride films the median was 0.8 too, but that range was 0.5 to 1.6, and it predicted the changes between one laboratory's films no better than assuming none. In–Zn and In–Ga–Zn oxides read 0.45 to 0.75, and no oxide of Hf or Zr could be checked. Other temperatures are nearly unchecked, and the cold values can be much lower still, as Si₃N₄'s was at 100 K.", "at_300_k_w_per_m_k": 1.06, "along_x_y_and_z_at_300_k_w_per_m_k": [1.0, 1.08, 1.1], "by_temperature_w_per_m_k": {"100 K": 0.44, "150 K": 0.67, "200 K": 0.84, "250 K": 0.966, "300 K": 1.06, "400 K": 1.19, "500 K": 1.27, "600 K": 1.32}}, "dielectric_response": {"method": "Perturbation theory in r²SCAN+rVV10 by our DFT code, on a shifted 2×2×2 mesh, with the ions' part from the harmonic modes at Γ. One soft mode can dominate that part in a cell.", "known_error": "These weren't themselves checked against measurements. In 356 oxide cells both constants were a median 2% above those of a method in VASP, whose static constant erred by about 25% against measured oxides. That one was 1.6 to 1.8 times too high for five of nine films with much La or Zr, and only 0.4 to 0.6 of the four highest measured constants, those of Nb₂O₅, SrTa₂O₆, LaLuO₃ and a bismuth borate.", "electronic_dielectric_constant": 2.94, "static_dielectric_constant": 6.69, "mean_born_charges_e": {"Al": 2.72, "N": -2.11, "O": -1.83, "Si": 3.16}}, "run_times": ["r²SCAN+rVV10 relaxation, perturbation theory with a field and Allen–Feldman sums in our DFT code (103 atoms): 398 s on 16 vCPUs (AMD EPYC)."]}